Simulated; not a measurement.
{"formula": "MoAlP", "space_group": "I4mm", "property": "electric field gradients and quadrupole couplings", "method": {"name": "r²SCAN", "program": "dft", "known_error": "In our tests on 74 crystals, 83 quadrupole couplings of various elements lay typically 10% from the measured ones, and within 25% four times in five, though small ones can be far off."}, "notes": ["The gradients are for atoms at rest. Vzz is the tensor's principal value of largest size. A coupling is the size of eQVzz/h, for the isotope's tabulated quadrupole moment Q (Stone, IAEA, INDC(NDS)-0833, 2021)."], "caution": "Some of these results are doubtful; see the notes after them.", "structure": {"cell": {"a": 3.181, "c": 8.21}, "sites": [["Mo", "2a", 0, 0, 0], ["Al", "2a", 0, 0, 0.3162], ["P", "2a", 0, 0, 0.6384]], "relaxed_in": "r²SCAN", "starting_structure": "a calculated one from the Alexandria database"}, "values": {"sites": {"Mo": {"Vzz_1e21_V_per_m2": -0.73, "asymmetry": 0.0, "isotope": "95Mo", "quadrupole_coupling_size_MHz": 0.388, "highest_NQR_line_MHz": 0.116}, "Al": {"Vzz_1e21_V_per_m2": -2.36, "asymmetry": 0.0, "Vzz_axis": "along c (along its bonds to Mo and P)", "isotope": "27Al", "quadrupole_coupling_size_MHz": 8.35, "highest_NQR_line_MHz": 2.51}, "P": {"Vzz_1e21_V_per_m2": 3.48, "asymmetry": 0.0}}}, "ground_state": {"method": "r²SCAN", "program": "dft", "energy_above_hull_meV_per_atom": 84, "magnetic_order": "none"}, "notes_on_the_results": {"notes": ["By Löwdin's projections, Al's p orbital along the axis of Vzz holds 0.76 electrons, and the two across it 0.67 each on average. These counts move charge from anions to cations, so they compare only between sites with like neighbours, and to about 0.03 electron. In our tests an imbalance of under 0.2 electron followed the gradient poorly.", "At Mo and P, a coarser mesh of k-points may change the gradient by up to a quarter, or by 0.04 × 10²¹ V/m² where it is small."]}, "run_times": {"this_property": ["r²SCAN single point with electric field gradients (3 atoms, 24,696 k-points): 15 s on 16 vCPUs (Intel Xeon).", "r²SCAN single point with electric field gradients (3 atoms, 9,600 k-points): 24 s on 4 vCPUs (Intel Xeon).", "r²SCAN single point (3 atoms, 5,400 k-points): 17 s on 4 vCPUs (Intel Xeon).", "Together these used 6.7 vCPU-minutes."]}}